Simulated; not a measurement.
{"formula": "LaMgCu2Zn2", "space_group": "P-3m1", "property": "orbital make-up of the electronic states", "method": {"name": "r²SCAN, with Löwdin's projections of the states", "program": "our DFT code", "known_error": "In our tests on 61 crystals, our DFT code and VASP agreed within 0.05 eV on a centre and 1 point on a share nine times in ten, but another choice of orbitals often changes a share by 10 to 60% of itself, and typically moves a centre by 0.1 eV, or by 0.3 for an early metal's d and 0.7 for a metal's p."}, "notes": ["Our DFT code projects the states on free atoms' orbitals, made orthogonal by Löwdin's method, and our own script averages over energy, so counts and shares are approximate.", "A shell's centre is the mean energy of the middle 80% of its filled states, over all its element's atoms, and its marks are the means around their 10% and 90% points. Its count includes its share of the bonds, so a formally empty shell has one too.", "In our tests against measurement (in arXiv:1505.05245 and arXiv:2007.11150), r²SCAN put the d states of Zn and Cd 1.6 to 3.2 eV too high.", "Energies are from the Fermi level, and states are counted down to −12 eV, or −17 for La 5d and Zn 3d. A shell may have gaps between its marks, so its centre is a mean and needn't be a level. Weight in a distant band can pull a mark far out, and the centre too.", "Densities of states are of both spins, and are converged to about 5%, except beside narrow peaks and in dips. Those at the Fermi level are averaged over about 0.1 eV, so beside a steep edge they take in its tail.", "The d shell of La is wide enough to take in part of the neighbours' states, so its weight in the filled states and at the Fermi level can be too high.", "The f shell of La is empty in the free atom, so its count is mixed in from other states, and its weight in the filled states and at the Fermi level depends much on the projection."], "caution": "Some of these results are doubtful; see the notes after them.", "values": {"filled_shells": {"La 5d": {"electrons_per_atom": 2.5, "centre_eV": -1.86, "lower_mark_eV": -5.0, "upper_mark_eV": -0.2}, "La 4f": {"electrons_per_atom": 0.2, "centre_eV": -1.38, "lower_mark_eV": -4.1, "upper_mark_eV": -0.2}, "Cu 3d": {"electrons_per_atom": 9.8, "centre_eV": -3.15, "lower_mark_eV": -3.8, "upper_mark_eV": -2.7}, "Zn 3d": {"electrons_per_atom": 10.0, "centre_eV": -7.4, "lower_mark_eV": -7.5, "upper_mark_eV": -7.2}}, "states_at_the_fermi_level_per_eV_per_atom": 0.65, "mean_states_per_eV_per_atom_in_ranges_from_the_fermi_level": {"−1.5 to 0 eV": 0.44, "−0.3 to 0 eV": 0.56, "0 to 0.3 eV": 0.78, "0 to 1.5 eV": 0.52}, "shares_at_the_fermi_level_percent": {"La 5d": 41, "Cu 3d": 5, "La 4f": 3, "Zn 3d": 1, "the rest": 51}, "states_at_the_fermi_level_per_eV_per_atom_of_its_element": {"La 5d": 1.6, "La 4f": 0.11, "Cu 3d": 0.094, "Zn 3d": 0.01}}, "structure": {"cell": {"a": 4.301, "c": 6.981}, "sites": [["La", "1a", 0, 0, 0], ["Mg", "1b", 0, 0, 0.5], ["Cu", "2d", "1/3", "2/3", 0.3121], ["Zn", "2d", "1/3", "2/3", 0.6916]], "relaxed_in": "r²SCAN", "starting_structure": "a calculated one from the Alexandria database"}, "ground_state": {"method": "r²SCAN", "program": "our DFT code", "energy_above_hull_meV_per_atom": 39, "magnetic_order": "none"}, "notes_on_the_results": {"notes": ["Within 1.5 eV of the Fermi level the density of states, per eV and atom and averaged over about 0.1 eV, is highest (0.85) at +0.20 eV. It stays above half of that from −0.53 to +0.72 eV. Within 1.5 eV of the Fermi level it is lowest (0.30) at +1.10 eV.", "The rest of the states lies in shells that aren't named, such as most elements' outer s, or in no orbital, as between the atoms. At the Fermi level it is so large that the named shells are a poor description. Most metals' empty p shells aren't projected on, so their neighbours' counts and shares take in part of that weight."]}, "run_times": {"this_property": ["Our DFT code, r²SCAN single point with density of states (6 atoms, 500 k-points, 3,240-point k-mesh for the density of states): 14 s on 16 vCPUs (AMD EPYC)."]}}